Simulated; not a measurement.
{"property": "how strain changes a hop's barrier", "host": "wurtzite ZnO", "formula": "ZnO", "defect": "Ga on a site of Zn paired with a vacancy of Zn", "symbol": "Ga_Zn–v_Zn", "method": "Plane-wave PAW DFT, in a supercell of 140 sites with one k-point away from Γ, Gaussian smearing of 0.01 eV and no symmetry, at 0 K and without vibrations, dispersion or spin–orbit coupling. The starts are the lowest form and the highest saddle of the lowest path for long-range travel that a search with elastic bands had found in r²SCAN, without strain and with an older build. That path keeps the vacancy within 4.6 Å of the guest. r²SCAN relaxed the atoms to 0.005 eV/Å without strain, and to 0.01 at each strain of the series. The saddle, to twice those forces, came from a minimum-mode search that tested its curvature and order once but not its ends, and was mostly followed by relaxations across that mode and our own Newton steps along it. HSE06 and PBEsol each moved the atoms again, without strain. Each method has its own lattice and elastic constants, and its cutoff's middle is 570 eV in r²SCAN, 510 eV in HSE06 and 510 eV in PBEsol. Each relaxed cell was searched for lower electronic states. A strained one starts from the unstrained structure and magnetic order, so another form may come lower under strain. Dipoles come from the stress less the perfect supercell's, averaged over the defect's own symmetry. Charged formation energies have Kumagai and Oba's correction, with r²SCAN's static permittivity and its slope in the strain. Their dipoles take the band edge's own slope, in place of the program's estimated offset. A barrier is a plain difference of energies.", "known_error": "This kind missed its check against measurements. The main methods missed five measured migration volumes, all small, by 93% of their mean size on average. Only one was in a host with a gap, germanium, where r²SCAN has the right sign but over twice the size. No saddle's anisotropy was checked. A migration volume can depend on the supercell's size, mostly in oxides and Ge. In r²SCAN a larger supercell changed 13 of 77 migration volumes by over 10% and 0.5 Å³, with a median of 19% among those. Ten of them were among the 32 in oxides, and two among the five in Ge.", "definitions": "Strain and stress are positive in tension. The conventional cell's a lies along x and its b in the plane of x and y, and tensors are listed as xx, yy, zz, yz, xz and xy. The elastic dipole is minus the formation energy's slope in the strain, with the atoms' chemical potentials fixed. The relaxation volume is that energy's slope in the pressure, where 1 Å³ is 6.24 meV/GPa. It's the crystal's change of volume at a fixed number of sites. An atom's listed neighbours are only its nearest, and may leave out bonds that are over about a tenth longer. So these volumes and the series leave out the new site that a vacancy's atom may take elsewhere, which its formation volume and enthalpy would include. A charged defect's values depend on where its electrons go, and have the Fermi level tied to the valence band's top unless they name the conduction band. Where a strain splits either edge, dipoles and slopes take its mean. The barrier is the saddle's energy over the lowest form's, which needn't lie beside it, and leaves out the defect's formation. The migration dipole is the saddle's less the mean over the lowest form's orientations, and a positive migration volume means that pressure raises the barrier. Under biaxial strain the crystal is a film on the named plane with a free face, and under uniaxial stress a bar along the named direction with free sides, both by linear elasticity. Slopes are for the printed orientation under each equivalent plane or direction. The series takes at each sign the one that lowers the energy most, as if the defect could turn, and does so for the form and the saddle separately, so it gives the easiest copy of this hop, which needn't be enough for long-range travel. The barrier's slopes hold only while a strain splits the lowest form's orientations by less than kT.", "notes": ["Another form lay within 0.15 eV of the lowest, and could fall below it under strain.", "This charge needn't be the stable one at a given Fermi level.", "Without strain, one such path runs only within one plane, or any equivalent one, and the search found none as low that spreads further."], "host_crystal": {"space_group": "P6_3mc", "a_b_c_Å": {"r²SCAN": [3.236, 3.236, 5.211], "HSE06": [3.249, 3.249, 5.221], "PBEsol": [3.23, 3.23, 5.213]}, "volume_per_atom_Å3": {"r²SCAN": 11.81, "HSE06": 11.94, "PBEsol": 11.77}, "bulk_modulus_GPa": {"r²SCAN": 150, "HSE06": 145, "PBEsol": 145}, "elastic_constants_in_r²SCAN_GPa": {"C11": 210, "C12": 130, "C13": 113, "C33": 222, "C44": 38, "C66": 40}, "band_gap_eV": {"r²SCAN": 1.26, "HSE06": 2.52, "PBEsol": 0.72}, "gap_under_pressure_meV_per_GPa": {"r²SCAN": 10.3, "HSE06": 16.1, "PBEsol": 9.9}}, "lowest_form": {"charge": -1, "net_spin_μB": 0, "structure_in_r²SCAN": {"point_group_within_0.1_Å": "1", "in_words": "One Ga has 4 O at 1.80 to 1.89 Å, and lies on a site of Zn, which in the perfect crystal has 4 neighbours at a mean 1.97 Å. A site of Zn, which in the perfect crystal has 4 neighbours at a mean 1.97 Å, is empty, with 4 O at 2.15 to 2.29 Å from its middle. The host's other largest moves are O by 0.31 Å.", "nearest_atoms_Å": ["Ga -1.61 0.00 -0.01", "O -0.26 -1.00 -0.66", "O -1.64 1.78 -0.59", "O -1.64 0.01 1.87", "O -3.20 -0.86 -0.58", "O 1.61 2.04 -0.66", "O 3.39 -1.03 -0.67", "O 1.61 0.01 2.29"]}, "Bader_charges_and_volumes_in_r²SCAN": "Ga +1.91 e and 8.8 Å³; the perfect host's O -1.29 e and 13.1 Å³; the perfect host's Zn +1.29 e and 10.5 Å³", "elastic_dipole_eV": {"r²SCAN": [-0.2, -0.8, -1.6, 0.0, 0.1, 0.2], "HSE06": [1.2, 0.4, -0.2, 0.0, 0.1, 0.2], "PBEsol": [-0.2, -0.7, -1.3, 0.0, 0.1, 0.2]}, "relaxation_volume_Å3": {"r²SCAN": -1.0, "HSE06": 0.5, "PBEsol": -0.8}, "relaxation_volume_with_the_Fermi_level_at_the_conduction_band_Å3": {"r²SCAN": -2.6, "HSE06": -2.1, "PBEsol": -2.4}}, "saddle": {"charge": -1, "net_spin_μB": 0, "structure_in_r²SCAN": {"point_group_within_0.1_Å": "1", "in_words": "One Ga lies between the sites, with 3 O at 1.77 to 1.91 Å. A site of Zn, which in the perfect crystal has 4 neighbours at a mean 1.97 Å, is empty, with 4 O at 1.90 to 2.03 Å from its middle. A site of Zn, which in the perfect crystal has 4 neighbours at a mean 1.97 Å, is empty, with 4 O at 1.95 to 2.17 Å from its middle.", "nearest_atoms_Å": ["Ga -0.30 0.26 0.19", "O 0.09 -1.16 -0.80", "O -1.28 1.68 -0.62", "O -1.28 -0.04 1.79", "O 1.58 1.73 -0.66", "O 1.56 -0.08 1.84", "O -3.14 -1.09 -0.74", "O 3.54 -1.16 -0.80"]}, "Bader_charges_and_volumes_in_r²SCAN": "Ga +1.89 e and 9.3 Å³", "elastic_dipole_eV": {"r²SCAN": [-11.4, -3.0, -4.9, 1.7, -0.4, -0.2], "HSE06": [-10.7, -1.5, -3.9, 2.1, -1.1, 0.8], "PBEsol": [-10.7, -2.7, -4.4, 1.5, -0.3, -0.3]}, "relaxation_volume_Å3": {"r²SCAN": -6.8, "HSE06": -5.9, "PBEsol": -6.5}, "relaxation_volume_with_the_Fermi_level_at_the_conduction_band_Å3": {"r²SCAN": -8.5, "HSE06": -8.5, "PBEsol": -8.1}}, "hop": {"largest_moves_between_its_ends": "Ga by (1.6, 0.5, 0.3) Å", "barrier_eV": {"r²SCAN": 1.5, "HSE06": 1.67, "PBEsol": 1.38}, "migration_dipole_eV": {"r²SCAN": [-10.9, -2.4, -3.2, 1.7, -0.4, -0.2], "HSE06": [-11.5, -2.3, -3.7, 2.1, -1.1, 0.8], "PBEsol": [-10.2, -2.3, -3.1, 1.5, -0.3, -0.3]}, "migration_volume_Å3": {"r²SCAN": -5.9, "HSE06": -6.4, "PBEsol": -5.7}, "slopes_of_the_barrier": {"meV_per_%_of_biaxial_strain": {"(0 0 1)": {"r²SCAN": 101, "HSE06": 103, "PBEsol": 95}}, "meV_per_%_of_strain_under_uniaxial_stress": {"[1 0 0]": {"r²SCAN": 89, "HSE06": 95, "PBEsol": 83}, "[1 1 0]": {"r²SCAN": -3, "HSE06": -14, "PBEsol": -1}, "[0 1 0]": {"r²SCAN": -7, "HSE06": 6, "PBEsol": -8}}}, "classical_rates_with_an_assumed_prefactor_of_1e13_per_s": {"at_400_°C": {"log10_of_hops_per_s": {"r²SCAN": 1.8, "HSE06": 0.5, "PBEsol": 2.7}, "factor_at_1_GPa_of_pressure": {"r²SCAN": 1.9, "HSE06": 2.0, "PBEsol": 1.8}, "range_of_the_methods_in_decades": 2.2}}}, "agreement_of_the_methods": "Each of the defect's volumes and slopes has 3 methods. Of the 8 that aren't close to zero, they differ on the sign of 1 (the volume of the lowest form), and their range is a median 13% of the largest size.", "series_in_r²SCAN": {"hydrostatic_pressure": {"volume_change_%": [-1.5, 0.0, 1.5], "pressure_GPa": [2.33, 0.0, -2.17], "lowest_form": {"mean_distance_from_Ga_to_its_4_nearest_O_Å": [1.856, 1.862, 1.868], "mean_distance_from_an_empty_site_of_Zn_to_its_neighbours_Å": [2.157, 2.206, 2.256]}, "saddle": {"mean_distance_from_Ga_to_its_3_nearest_O_Å": [1.847, 1.862, 1.879], "mean_distance_from_an_empty_site_of_Zn_to_its_neighbours_Å": [1.975, 1.997, 2.018]}, "barrier_eV": [1.419, 1.501, 1.584]}, "biaxial_strain_on_(0 0 1)": {"strain_%": [-2.0, -1.0, 0.0, 1.0, 2.0], "stress_GPa": [-4.6, -2.27, 0.0, 2.19, 4.27], "volume_change_per_unit_strain": 0.98, "lowest_form": {"mean_distance_from_Ga_to_its_4_nearest_O_Å": [1.855, 1.858, 1.862, 1.866, 1.87], "mean_distance_from_an_empty_site_of_Zn_to_its_neighbours_Å": [2.13, 2.167, 2.206, 2.248, 2.288]}, "saddle": {"mean_distance_from_Ga_to_its_3_nearest_O_Å": [1.85, 1.854, 1.862, 1.871, 1.882], "mean_distance_from_an_empty_site_of_Zn_to_its_neighbours_Å": [1.962, 1.98, 1.997, 2.015, 2.034]}, "barrier_eV": [1.309, 1.403, 1.501, 1.603, 1.708]}, "uniaxial_stress_along_[1 0 0]_unless_another_is_named": {"strain_%": [-1.0, 0.0, 1.0], "stress_GPa": [-1.21, 0.0, 1.18], "volume_change_per_unit_strain": 0.26, "lowest_form": {"direction": ["[0 1 0]", null, "[1 0 0]"], "mean_distance_from_Ga_to_its_4_nearest_O_Å": [1.861, 1.862, 1.862], "mean_distance_from_an_empty_site_of_Zn_to_its_neighbours_Å": [2.195, 2.206, 2.219]}, "saddle": {"direction": ["[1 0 0]", null, "[0 1 0]"], "mean_distance_from_Ga_to_its_3_nearest_O_Å": [1.858, 1.862, 1.868], "mean_distance_from_an_empty_site_of_Zn_to_its_neighbours_Å": [1.993, 1.997, 2.004]}, "barrier_eV": [1.417, 1.501, 1.484]}}, "run_times": ["r²SCAN relaxation and search for lower states of the perfect supercell, in the DFT code (140 atoms): 112 s on 8 vCPUs (AMD EPYC).", "r²SCAN relaxation and search for lower states, in the DFT code (139 atoms): 145 s on 8 vCPUs (AMD EPYC).", "r²SCAN relaxations and searches for lower states under strain of the perfect supercell, in the DFT code, 4 runs (140 atoms): 156 to 310 s each on 8 vCPUs (AMD EPYC).", "r²SCAN relaxations and searches for lower states under strain, in the DFT code (139 atoms): 1,494 s on 8 vCPUs (AMD EPYC 9755).", "r²SCAN saddle search and search for lower states, in the DFT code (139 atoms): 547 s on 8 vCPUs (AMD EPYC).", "r²SCAN saddle searches and searches for lower states under strain, in the DFT code (139 atoms): 3,724 s on 8 vCPUs (Intel Xeon).", "HSE06 relaxation and search for lower states of the perfect supercell, in the DFT code (140 atoms): 24 s on one H200.", "HSE06 relaxation and search for lower states, in the DFT code (139 atoms): 655 s on 16 vCPUs (AMD EPYC).", "HSE06 saddle search and search for lower states, in the DFT code (139 atoms): 803 s on 16 vCPUs (AMD EPYC).", "PBEsol relaxation and search for lower states of the perfect supercell, in the DFT code (140 atoms): 54 s on 8 vCPUs (AMD EPYC).", "PBEsol relaxation and search for lower states, in the DFT code (139 atoms): 132 s on 8 vCPUs (Intel Xeon).", "PBEsol saddle search and search for lower states, in the DFT code (139 atoms): 141 s on 8 vCPUs (AMD EPYC 9755)."]}